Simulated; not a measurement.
{"formula": "Rh2ZnGa", "space_group": "Fm-3m", "property": "optical response and colour of a metal", "method": {"name": "r²SCAN", "program": "dft", "known_error": "In our tests on 21 metals, its reflectance near 633 nm missed the measured one by 4 percentage points in the median, but by 19 to 28 in copper, TiN and AuAl₂, and in an earlier test by 38 in VN."}, "notes": ["The spectrum is that of independent particles, without local fields or spin–orbit coupling. The free electrons' damping isn't calculated, but taken as 0.1 eV. The transitions between bands are smeared by 0.1 eV, and their lifetimes, which would smooth peaks and dips, are left out.", "A reflectance is a flat surface's at normal incidence, and the colour is that of its mirror reflection in daylight. They and ε are means over polarisations. The film is free-standing and has that mean ε, and the sunlight is AM1.5G. The sphere is far smaller than the wavelength, and a value for a range is a mean over photon energy.", "The lowest plasmon is taken as the first energy at which ε₁ rises through zero with an ε₂ under 2, or under 5 if that zero is sharp. The strongest peak of energy loss can lie far higher. Over 8 eV ε₁ often grazes zero, so the plasmon can be many eV wide, and another zero could have counted. Its energy hasn't been tested against measurement."], "structure": {"cell": {"a": 5.975}, "sites": [["Rh", "8c", 0.25, 0.25, 0.25], ["Zn", "4a", 0, 0, 0], ["Ga", "4b", 0.5, 0.5, 0.5]], "relaxed_in": "r²SCAN", "starting_structure": "a calculated one from the Open Quantum Materials Database"}, "values": {"unscreened_plasma_energy_of_free_electrons_eV": 6.07, "lowest_plasmon_eV": 14.28, "interband_onset_eV": null, "reflectance_percent": {"450 nm": 51, "550 nm": 50, "633 nm": 48, "650 nm": 49}, "permittivity_at_633_nm": {"ε1": 1.7, "ε2": 16}, "interband_ε2": {"0.5 eV": 12, "0.75 eV": 12, "1 eV": 14, "1.25 eV": 14, "1.5 eV": 15, "2 eV": 16, "3 eV": 12, "5 eV": 3.9}, "colour_CIELAB": {"L*": 76, "a*": -2, "b*": 0, "C*": 2}, "sunlight_absorbed_by_an_opaque_piece_percent": 43, "daylight_through_a_10_nm_film_percent": 26, "absorption_of_a_small_sphere_in_water_um2_per_um3": {"400 to 700 nm": 17, "700 to 1350 nm": 7.9}, "mean_interband_ε2_from_800_to_2500_nm": 13}, "ground_state": {"method": "r²SCAN", "program": "dft", "energy_above_hull_meV_per_atom": 0, "magnetic_order": "none"}, "notes_on_the_results": {"notes": ["The mean ε₁ first rises through zero at 1.52 eV, but with an ε₂ of 17 that is too damped to count as a plasmon. The lowest zero that is sharp, or has little loss, is the plasmon at 14.28 eV.", "Up to 8 eV, the mean ε₂ of the transitions between bands has local peaks of 17 at 2.3 eV and 10 at 6.0 eV. It is already over 1 at 0.3 eV, the lowest energy that is looked at, so no onset is given. A clear window, in which it stays under 1 just above the plasmon, is looked for only where the plasmon lies under 5 eV.", "Between 0.5 and 5 eV, a small sphere of it in water absorbs with its most prominent peak at 4.60 eV, where its cross-section for each volume is 68 μm² per μm³ and ε is −0.21 + 5.1i. The sphere's plasmon needs ε₁ near −3.5 and a small ε₂."]}, "run_times": {"this_property": ["r²SCAN single point with independent-particle optics (4 atoms, 10×10×10 k-mesh, 28 empty bands): 1.9 min on 4 vCPUs (AMD EPYC)."]}}